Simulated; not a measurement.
{"formula": "K3LiMg2Cl8", "space_group": "P-3m1", "property": "relaxed structure and formation energy", "method": {"name": "r²SCAN+rVV10", "program": "dft"}, "notes": ["A learned potential took the relaxation's first steps, and DFT finished it. No distortion of lower symmetry was looked for, except any that an order of spins or orbitals brings, so the crystal may be unstable against one.", "The hull is built from a list of measured and predicted phases of these elements, in the same method. Most of those were relaxed by a learned potential and then loosely by DFT, which in a few left the potential's cell as it was.", "A label such as K1 counts that element's sites, in the structure's order.", "The formation energy is relative to bcc K, bcc Li, hcp Mg and Cl₂ molecules.", "Our list of phases has no other structure of this formula, so none was compared.", "The gap of a halide in r²SCAN+rVV10 is typically 25 to 35% too narrow, by our tests."], "values": {"formation_energy_eV_per_atom": -2.191, "energy_above_hull_meV_per_atom": 78, "cohesive_energy_eV_per_atom": 3.51, "band_gap_eV": 5.59, "gap_is_direct": true, "least_direct_gap_eV": 5.59, "density_g_per_cm3": 2.03, "volume_Å3_per_atom": 26.7, "magnetic_order": "none", "dimensions_of_bonding": 3, "is_polar": false, "nearest_neighbours_Å": {"Mg–Cl": 2.27, "Li–Cl": 2.53, "K–Cl": 2.94}, "neighbours": {"K1": "12 Cl (6 at 3.43 and 6 at 4.07 Å) [distorted KCl₁₂ icosahedron]", "K2": "10 Cl (1 at 2.94, 3 at 3.29 and 6 at 3.56 Å)", "Li": "6 Cl at 2.53 Å [LiCl₆ octahedron, angles 85 to 95°]", "Mg": "4 Cl (1 at 2.27 and 3 at 2.32 Å) [MgCl₄ tetrahedron, angles 101 to 117°]", "Cl1": "1 Mg at 2.27 Å and 4 K (1 at 2.94 and 3 at 4.07 Å)", "Cl2": "1 Mg at 2.32 Å, 1 Li at 2.53 Å and 4 K (1 at 3.29, 1 at 3.43 and 2 at 3.56 Å)"}, "shortest_distances_of_other_pairs_Å": {"K–Mg": 3.59}, "lowest_mixture_of_other_formulas": [{"formula": "KMgCl3", "space_group": "Pnma", "share_of_atoms": 0.595, "formation_energy_eV_per_atom": -2.292, "structure_is_from": "Alexandria"}, {"formula": "K4MgCl6", "space_group": "R-3c", "share_of_atoms": 0.262, "formation_energy_eV_per_atom": -2.296, "structure_is_from": "Alexandria"}, {"formula": "LiCl", "space_group": "Fm-3m", "share_of_atoms": 0.143, "formation_energy_eV_per_atom": -2.126, "structure_is_from": "the Materials Project"}], "energy_above_that_mixture_meV_per_atom": 78}, "structure": {"cell": {"a": 7.001, "c": 8.806}, "sites": [["K", "1a", 0, 0, 0], ["K", "2d", "1/3", "2/3", 0.3909], ["Li", "1b", 0, 0, 0.5], ["Mg", "2d", "1/3", "2/3", 0.7989], ["Cl", "2d", "1/3", "2/3", 0.0567], ["Cl", "6i", 0.162, 0.838, 0.6805]], "relaxed_in": "r²SCAN+rVV10", "before_relaxation": {"source": "a calculated one from the Alexandria database", "space_group": "P-3m1", "cell": {"a": 7.197, "c": 8.981}, "sites": [["K", "1a", 0, 0, 0], ["K", "2d", "1/3", "2/3", 0.3815], ["Li", "1b", 0, 0, 0.5], ["Mg", "2d", "1/3", "2/3", 0.792], ["Cl", "2d", "1/3", "2/3", 0.0469], ["Cl", "6i", 0.1633, 0.8367, 0.6783]]}}, "notes_on_the_results": {"notes": ["Through its 6 Cl, Li shares corners with 6 Mg. Through its 4 Cl, Mg shares corners with 3 Li. That count leaves out K.", "No moments survive from a start with parallel spins.", "The band gap is direct, at Γ."], "on_the_method": {"known_error": "On compounds with a large volume per atom in our tests, it missed measured formation enthalpies by 0.06 eV per atom and volumes by 1.7% on average. Its competing phases and elements may have used any of our builds. Put on one zero, their energies agreed within 0.13 meV per atom in nine of ten, but about one magnetic run in fifty ended in another state."}}, "run_times": {"relaxation_and_ground_state": ["The learned potential PET-MAD, first guess at the structure, which DFT may not use (14 atoms): 15 s on 4 vCPUs (AMD EPYC).", "r²SCAN+rVV10 single point, 2 runs (14 atoms): 16 s (36 k-points, spin-polarised) and 18 s (135 k-points) on 4 vCPUs (Intel Xeon).", "r²SCAN+rVV10 relaxation (14 atoms, 36 k-points, 5 steps): 10 s on 16 vCPUs (Intel Xeon).", "r²SCAN+rVV10 single point with band energies (14 atoms, 36 k-points, bands at 24 k-points): 12 s on 16 vCPUs (Intel Xeon).", "r²SCAN+rVV10 single point with band energies (14 atoms, 36 k-points, bands at 4 k-points): 14 s on 4 vCPUs (Intel Xeon).", "Together these used 10 vCPU-minutes."]}}